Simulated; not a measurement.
{"formula": "CaMn2Cm2Ti2O12", "space_group": "P1", "property": "electric field gradients and quadrupole couplings", "method": {"name": "r²SCAN+U (U = 1.7 eV on Mn and 1.4 eV on Ti)", "program": "dft", "known_error": "In our tests on 74 crystals, none a known magnet or with a U, 83 quadrupole couplings lay typically 10% from the measured ones, but small ones can be far off, and in four salts with nearly degenerate d orbitals Fe's Mössbauer splittings were mostly 1.6 to 3 times too large."}, "notes": ["The gradients are for atoms at rest. Vzz is the tensor's principal value of largest size. A coupling is the size of eQVzz/h, for the isotope's tabulated quadrupole moment Q (Stone, IAEA, INDC(NDS)-0833, 2021). A site's number counts its element's sites in the structure's order.", "Spin–orbit coupling is left out, which can move the gradients at and beside Cm. In our tests it moved some heavy elements' by next to nothing, and Bi's in Bi₂Se₃ by over half.", "The gradients are those of the magnetic state, whose order, uneven filling of the orbitals or slight distortion can give a site a gradient or an asymmetry that the structure's symmetry forbids. Where it makes a site's atoms differ, the largest is given. An NQR line leaves out the hyperfine field of that order, which would split it.", "The remaining notes are on the crystal's structure and ground state.", "Nearly all the compounds of Cm from which the hull is built are copies of like elements' compounds, so a missing competing phase is likelier than usual.", "In our tests on oxides, the gap in r²SCAN with a U missed measured ones by 0.5 eV on average, and was about as often too wide as too narrow.", "With spin–orbit coupling a gap in r²SCAN+U is usually too narrow, so it needn't be nearer the real one than the gap without.", "r²SCAN+U can choose the wrong magnetic order, or give one to a crystal that really has none."], "caution": "Some of these results are doubtful; see the notes after them.", "structure": {"cell": {"a": 5.325, "b": 5.368, "c": 7.58, "alpha": 89.77, "beta": 90.01, "gamma": 89.64}, "sites": [["Ca", "1a", 0.0019, 0.0051, 0.0003], ["Mn", "1a", 0.0069, 0.5371, 0.2503], ["Mn", "1a", 0.5061, 0.0323, 0.7514], ["Cm", "1a", 0.0166, 0.0755, 0.5], ["Cm", "1a", 0.5139, 0.4977, 0.0003], ["Ti", "1a", 0.0082, 0.5434, 0.735], ["Ti", "1a", 0.5067, 0.0239, 0.2638], ["O", "1a", 0.077, 0.5446, 0.0054], ["O", "1a", 0.2065, 0.8252, 0.2766], ["O", "1a", 0.2145, 0.8328, 0.7251], ["O", "1a", 0.2733, 0.3112, 0.282], ["O", "1a", 0.2783, 0.307, 0.7197], ["O", "1a", 0.4388, 0.0508, 0.9961], ["O", "1a", 0.576, 0.0209, 0.5051], ["O", "1a", 0.7238, 0.7633, 0.7984], ["O", "1a", 0.7304, 0.7566, 0.2033], ["O", "1a", 0.7794, 0.2513, 0.7888], ["O", "1a", 0.7895, 0.2579, 0.213], ["O", "1a", 0.9417, 0.5292, 0.4957]], "relaxed_in": "r²SCAN+U (U = 1.7 eV on Mn and 1.4 eV on Ti)", "starting_structure": "a guess, made by putting other elements into another crystal's structure, with its cell estimated from like compounds, by learned potentials and a fit to DFT's volumes"}, "values": {"sites": {"Ca": {"Vzz_1e21_V_per_m2": 1.49, "asymmetry": 0.93, "isotope": "43Ca", "quadrupole_coupling_size_MHz": 1.47, "highest_NQR_line_MHz": 0.286}, "Mn1": {"Vzz_1e21_V_per_m2": 1.0, "asymmetry": 0.51, "Vzz_axis": "towards a neighbouring O", "isotope": "55Mn", "quadrupole_coupling_size_MHz": 7.97, "highest_NQR_line_MHz": 2.28}, "Mn2": {"Vzz_1e21_V_per_m2": 0.51, "asymmetry": 0.92, "Vzz_axis": "at 71° to its shortest bond (to O)", "isotope": "55Mn", "quadrupole_coupling_size_MHz": 4.04, "highest_NQR_line_MHz": 1.08}, "Cm1": {"Vzz_1e21_V_per_m2": null}, "Cm2": {"Vzz_1e21_V_per_m2": null}, "Ti1": {"Vzz_1e21_V_per_m2": -1.33, "asymmetry": 0.7, "isotope": "49Ti", "quadrupole_coupling_size_MHz": 7.94, "highest_NQR_line_MHz": 1.61}, "Ti2": {"Vzz_1e21_V_per_m2": 1.07, "asymmetry": 0.78, "isotope": "49Ti", "quadrupole_coupling_size_MHz": 6.37, "highest_NQR_line_MHz": 1.28}, "O1": {"Vzz_1e21_V_per_m2": 7.34, "asymmetry": 0.27, "isotope": "17O", "quadrupole_coupling_size_MHz": 4.54, "highest_NQR_line_MHz": 1.34}, "O2": {"Vzz_1e21_V_per_m2": 6.91, "asymmetry": 0.43, "isotope": "17O", "quadrupole_coupling_size_MHz": 4.28, "highest_NQR_line_MHz": 1.24}, "O3": {"Vzz_1e21_V_per_m2": 6.49, "asymmetry": 0.52, "isotope": "17O", "quadrupole_coupling_size_MHz": 4.02, "highest_NQR_line_MHz": 1.15}, "O4": {"Vzz_1e21_V_per_m2": 7.18, "asymmetry": 0.82, "isotope": "17O", "quadrupole_coupling_size_MHz": 4.44, "highest_NQR_line_MHz": 1.21}, "O5": {"Vzz_1e21_V_per_m2": 6.3, "asymmetry": 0.88, "isotope": "17O", "quadrupole_coupling_size_MHz": 3.9, "highest_NQR_line_MHz": 1.05}, "O6": {"Vzz_1e21_V_per_m2": 7.6, "asymmetry": 0.44, "isotope": "17O", "quadrupole_coupling_size_MHz": 4.7, "highest_NQR_line_MHz": 1.36}, "O7": {"Vzz_1e21_V_per_m2": 6.04, "asymmetry": 0.8, "isotope": "17O", "quadrupole_coupling_size_MHz": 3.74, "highest_NQR_line_MHz": 1.02}, "O8": {"Vzz_1e21_V_per_m2": 7.49, "asymmetry": 0.38, "isotope": "17O", "quadrupole_coupling_size_MHz": 4.63, "highest_NQR_line_MHz": 1.35}, "O9": {"Vzz_1e21_V_per_m2": 6.36, "asymmetry": 0.41, "isotope": "17O", "quadrupole_coupling_size_MHz": 3.94, "highest_NQR_line_MHz": 1.15}, "O10": {"Vzz_1e21_V_per_m2": 7.19, "asymmetry": 0.67, "isotope": "17O", "quadrupole_coupling_size_MHz": 4.45, "highest_NQR_line_MHz": 1.24}, "O11": {"Vzz_1e21_V_per_m2": 6.79, "asymmetry": 0.73, "isotope": "17O", "quadrupole_coupling_size_MHz": 4.2, "highest_NQR_line_MHz": 1.16}, "O12": {"Vzz_1e21_V_per_m2": -5.73, "asymmetry": 0.99, "isotope": "17O", "quadrupole_coupling_size_MHz": 3.55, "highest_NQR_line_MHz": 0.94}}}, "ground_state": {"method": "r²SCAN+U", "program": "dft", "energy_above_hull_meV_per_atom": 60, "magnetic_order": "antiferromagnetic"}, "notes_on_the_results": {"notes": ["In 10²¹ V/m², Vzz comes out as +14.9 (asymmetry 0.85) at Cm1 and −31.9 (asymmetry 0.23) at Cm2. That isn't given as a value, since the f shell may be partly filled, and this calculation can't be relied on for which of its orbitals are filled.", "By Löwdin's projections, Mn1's d orbitals hold 4.96 electrons, and dxy + dx²−y² − (dxz + dyz)/2 − dz² is +0.01, with z along the axis of Vzz; Mn2's d orbitals hold 4.96 electrons, and dxy + dx²−y² − (dxz + dyz)/2 − dz² is 0.00, with z along the axis of Vzz. These counts move charge from anions to cations, so they compare only between sites with like neighbours, and to about 0.03 electron. A positive imbalance makes Vzz more positive, but uneven p orbitals, which aren't counted, often outweigh it.", "Where the asymmetry is near 1, Vzz's sign and axis say little.", "The remaining notes are on the crystal's structure and ground state.", "The ground state's band edges weren't searched for again with spin–orbit coupling, so its gap with that may be too wide."]}, "run_times": {"this_property": ["r²SCAN+U single point with electric field gradients (38 atoms, 96 k-points, spin-polarised): 3.3 min on 16 vCPUs (Intel Xeon).", "r²SCAN+U single point (38 atoms, 96 k-points, spin-polarised): 4.9 min on 16 vCPUs (Intel Xeon).", "Together these used 2.2 vCPU-hours."]}}